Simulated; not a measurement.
{"formula": "MgV2O6", "space_group": "C2/m", "property": "relaxed structure and ground state", "method": {"name": "B3LYP", "program": "dft", "in_general": "The crystal is relaxed with density functional theory in a plane-wave PAW code, using B3LYP, a hybrid functional that was fitted to molecules, with a fifth of exact exchange, with spin. DFT starts from a learned potential's guess (PET-MAD or PET-OMat) where that lies near the starting structure, and from the starting structure too where the guess goes far. A few collinear magnetic orders are tried wherever a moment survives, and the relaxation keeps the starting symmetry unless such an order lowers it. All this is at 0 K, for perfectly ordered crystals, without zero-point energy, spin–orbit coupling, a Hubbard U or long-range dispersion forces. Here r²SCAN relaxes each crystal first and searches its magnetic orders. B3LYP then relaxes it again on a coarser k-mesh, and its energy is corrected to the usual mesh by the change that r²SCAN shows between the two. In HSE06, where we tested it, that leaves an error of about 2 meV per atom in an insulator, and up to 20 in a metal. Where both functionals give a crystal no moments and a gap of over 0.15 eV, and r²SCAN shows that the coarser mesh displaces its structure, that is corrected in the same way."}, "caution": "Some of these results are doubtful; see the notes after them.", "structure": {"cell": {"a": 10.067, "b": 3.514, "c": 6.986, "beta": 97.82}, "sites": [["Mg", "2a", 0, 0, 0], ["V", "4i", 0.2589, 0, 0.6909], ["O", "4i", 0.1239, 0, 0.7939], ["O", "4i", 0.2271, 0, 0.3939], ["O", "4i", 0.3921, 0, 0.862]], "relaxed_in": "B3LYP", "starting_structure": "a measured one from the Crystallography Open Database", "before_relaxation": {"space_group": "C2/m", "cell": {"a": 9.279, "b": 3.502, "c": 6.731, "beta": 111.77}, "sites": [["Mg", "2a", 0, 0, 0], ["V", "4i", 0.1949, 0, 0.6564], ["O", "4i", 0.0393, 0, 0.7236], ["O", "4i", 0.307, 0, 0.4348], ["O", "4i", 0.3483, 0, 0.8867]]}}, "values": {"volume_Å3_per_atom": 13.6, "density_g_per_cm3": 3.01, "band_gap_eV": 4.43, "least_direct_gap_eV": 4.64, "magnetic_order": "none"}, "measured": ["The calculation began from the structure of COD 1522587 (Ng and Calvo, Canadian Journal of Chemistry 50, 3619, 1972)."], "notes_on_the_results": {"notes": ["Relaxed MgV₂O₆: space group C2/m, 9 atoms in the primitive cell, 13.60 Å³ per atom, 3.01 g/cm³", "Neighbours: Mg has 6 O (2 at 2.03 and 4 at 2.22 Å) [MgO₆ octahedron, angles 75 to 105°]. V has 5 O at 1.62 to 2.06 Å [distorted VO₅ square pyramid]. O1 has 1 V at 1.62 Å and 1 Mg at 2.03 Å. O2 has 3 V (2 at 1.87 and 1 at 2.06 Å). O3 has 1 V at 1.67 Å and 2 Mg at 2.22 Å. The shortest V–V distance is 3.18 Å, Mg–V 3.50 Å and Mg–Mg 3.51 Å.", "DFT ends in this structure from the starting structure. From a learned potential's guess it ends in another form, which isn't clearly lower. The other start was tried in r²SCAN alone.", "Formation energy: −2.734 eV per atom, from hcp Mg (space group P6_3/mmc), bcc V (space group Im-3m) and O₂ molecules.", "Magnetism: no moments.", "r²SCAN had relaxed the crystal to 11.24 Å³ per atom.", "Band gap (B3LYP): 4.43 eV, indirect, from the zone-boundary point k = (0, 0, 0.5) to the zone-boundary point k = (0.5, 0.5, 0). The least direct gap is 4.64 eV, at Γ. On this structure r²SCAN's gap is 2.90 eV, from the zone-boundary point k = (0, 0, 0.5) to a point near k = (0.71, 0.45, −0.13), and its least direct gap is 3.11 eV. Here k is in the reciprocal axes of the conventional cell."]}, "run_times": {"this_calculation": ["r²SCAN single point, 6 runs (9 atoms): from 4 s (30 k-points) to 9 s (384 k-points) on 4 vCPUs (AMD EPYC), summing to 48 s.", "r²SCAN relaxation, 3 runs (9 atoms): from 6 s (72 k-points, 6 steps) to 10 s (108 k-points, 6 steps) on 4 vCPUs (AMD EPYC), summing to 24 s.", "B3LYP relaxation, 2 runs (9 atoms, 30 k-points): 11 s (2 steps) and 31 s (12 steps) on 16 vCPUs (Intel Xeon).", "r²SCAN single point with band energies, 2 runs (9 atoms, 80 k-points): 6 s (bands at 44 k-points) and 8 s (bands at 144 k-points) on 4 vCPUs (AMD EPYC).", "B3LYP single point with band energies (9 atoms, 96 k-points, bands at 4 k-points): 20 s on 16 vCPUs (Intel Xeon).", "Together these used 22 vCPU-minutes."]}}